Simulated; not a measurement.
{"formula": "Ni2P2O7", "space_group": "P2_1/c", "property": "lattice thermal conductivity", "of": {"temperature_K": 600}, "method": {"name": "the phonons' Boltzmann equation with three-phonon, four-phonon and isotope scattering but none by spins, and wave-like tunnelling between branches, on forces from r²SCAN+U", "program": "The DFT code, phono3py 4.13 and FourPhonon 1.3, with our own scripts for the force constants", "known_error": "In our test of r²SCAN near 300 K on 44 crystals that are bonded in three dimensions, it lay typically 13% above single crystals' measured values and 50% above polycrystals', and one in ten was off by a factor of 2. None of those was a metal or a magnet, or held hydrogen."}, "notes": ["The crystal is taken as perfectly ordered, and any mixing of its elements on one kind of site, as in a solid solution, would usually lower the conductivity, and greatly if their masses differ widely.", "The conductivity is a mean over directions, for the perfect lattice as it is at 0 K, whether or not that survives to this temperature.", "The force constants were fitted to the forces in 70 randomly displaced supercells, with Born charges found by perturbation theory with PBEsol+U, on the crystal as relaxed in that, with a U of 6.2 eV on Ni.", "The strongest bonds set the cubic forces' share, which says little of a loosely held atom.", "The carriers' medians are weighted by the heat that each mode carries, and that of the free path needn't be the product of the other two. These medians follow whichever modes still carry the heat, so more scattering can raise them.", "Branches are counted from the lowest at each wavevector.", "The phonons' mesh has 125 wavevectors, and a listed mode's share of the heat is that of all its equivalent wavevectors together. The modes nearest Γ also stand for the longer waves that the mesh misses, so their shares, and those of the lowest frequencies, depend on the mesh. The four-phonon rates are sampled at random, so the lifetime and share of a mode that is scattered mostly that way can be far off.", "Tunnelling between branches is in the conductivity, and is left out of the shares of the heat and of the medians.", "An element's sites are numbered in the order in which the structure lists them.", "The heat capacity and the diffusivity too are the vibrations' alone.", "Wavevectors q are in the reciprocal axes of the conventional cell.", "The remaining notes are on the crystal's structure and ground state.", "In our tests on oxides of divalent Mn or Ni, the gap in r²SCAN with a U was mostly too narrow, by up to 1.8 eV.", "r²SCAN+U can choose the wrong magnetic order, or give one to a crystal that really has none."], "caution": "The crystal's structure or ground state is in some doubt; see the notes after the results.", "values": {"conductivity_W_per_m_K": 2.9, "conductivity_by_axis_W_per_m_K": {"a": 3.3, "b": 2.7, "c": 3.0}, "principal_conductivities_W_per_m_K": [2.4, 2.7, 3.5], "isotopically_pure_conductivity_W_per_m_K": 2.9, "conductivity_in_100_nm_grains_W_per_m_K": 2.4, "conductivity_by_axis_within_one_100_nm_grain_W_per_m_K": {"a": 2.7, "b": 2.3, "c": 2.4}, "frequency_below_which_heat_is_carried_in_100_nm_grains_cm-1": {"50%": 75, "90%": 217}, "percent_of_heat_by_the_lowest_three_branches_in_100_nm_grains": 64, "lattice_thermal_diffusivity_mm2_per_s": 0.86, "isochoric_heat_capacity_MJ_per_m3_K": 3.32, "heat_carriers": {"median_free_path_nm": 18, "median_speed_km_per_s": 3.5, "median_lifetime_ps": 4.3, "percent_of_heat_capacity_that_carries_half_the_heat": 0.39}, "frequency_below_which_heat_is_carried_cm-1": {"50%": 64, "90%": 186}, "percent_of_heat_by_frequency_cm-1": {"0 to 50": 29, "50 to 100": 46, "100 to 150": 11, "150 to 200": 5, "200 to 250": 3, "250 to 300": 1, "300 to 350": 1, "over 350": 5}, "percent_of_heat_by_branch": {"1": 34, "2": 27, "3": 10, "4": 3, "5": 2, "6": 2, "7 to 132": 21}, "modes_that_carry_the_most_heat": [{"branch": 1, "at": "q = (1/5, 0, −1/5)", "equivalent_wavevectors": 2, "frequency_cm-1": 37, "speed_km_per_s": 3.5, "lifetime_ps": 36, "percent_of_heat": 6.0}, {"branch": 2, "at": "q = (1/5, 1/5, −1/5)", "equivalent_wavevectors": 4, "frequency_cm-1": 52, "speed_km_per_s": 4.0, "lifetime_ps": 16, "percent_of_heat": 5.6}, {"branch": 1, "at": "q = (1/5, 1/5, 0)", "equivalent_wavevectors": 4, "frequency_cm-1": 51, "speed_km_per_s": 3.7, "lifetime_ps": 15, "percent_of_heat": 4.2}, {"branch": 2, "at": "q = (0, 0, 1/5)", "equivalent_wavevectors": 2, "frequency_cm-1": 33, "speed_km_per_s": 4.2, "lifetime_ps": 20, "percent_of_heat": 3.8}, {"branch": 1, "at": "q = (1/5, 1/5, −1/5)", "equivalent_wavevectors": 4, "frequency_cm-1": 45, "speed_km_per_s": 3.3, "lifetime_ps": 14, "percent_of_heat": 3.2}, {"branch": 1, "at": "q = (0, 1/5, 1/5)", "equivalent_wavevectors": 4, "frequency_cm-1": 42, "speed_km_per_s": 4.0, "lifetime_ps": 9.2, "percent_of_heat": 3.0}, {"branch": 1, "at": "q = (0, 1/5, 0)", "equivalent_wavevectors": 2, "frequency_cm-1": 28, "speed_km_per_s": 3.4, "lifetime_ps": 22, "percent_of_heat": 2.8}, {"branch": 1, "at": "q = (0, 0, 1/5)", "equivalent_wavevectors": 2, "frequency_cm-1": 33, "speed_km_per_s": 4.2, "lifetime_ps": 14, "percent_of_heat": 2.7}], "heat_capacity_weighted_anharmonic_linewidth_percent_of_frequency": 3.6, "cubic_forces_at_classical_thermal_displacements_percent_of_harmonic": 18, "four_phonon_percent_of_heat_carrying_phonons_scattering": 17, "tunnelling_percent_of_conductivity": 27}, "structure": {"cell": {"a": 6.947, "b": 8.281, "c": 8.991, "beta": 113.72}, "sites": [["Ni", "4e", 0.1937, 0.0589, 0.322], ["Ni", "4e", 0.2696, 0.0744, 0.8911], ["P", "4e", 0.0297, 0.7251, 0.9659], ["P", "4e", 0.4395, 0.7294, 0.2563], ["O", "4e", 0.0243, 0.0883, 0.6581], ["O", "4e", 0.0523, 0.6116, 0.396], ["O", "4e", 0.1217, 0.2357, 0.4495], ["O", "4e", 0.2499, 0.6666, 0.0956], ["O", "4e", 0.3784, 0.2383, 0.2981], ["O", "4e", 0.3824, 0.6122, 0.8073], ["O", "4e", 0.4766, 0.5942, 0.3802]], "relaxed_in": "r²SCAN+U (U = 2.4 eV on Ni)", "starting_structure": "a calculated one from the Materials Project"}, "ground_state": {"method": "r²SCAN+U", "program": "dft", "energy_above_hull_meV_per_atom": 0, "magnetic_order": "ferrimagnetic", "kind_of_order_is_decided_in_this_method": false}, "notes_on_the_results": {"notes": ["The direction of the lowest principal value lies 25° from the normal to a and b.", "The forces are those of the ferrimagnetic state that was calculated, at 0 K. Its spins then have less symmetry than the crystal, so the fit averages the force constants over their domains, and misses the harmonic forces by 0.4%. Heat that the spins carry is left out, and so is their scattering of phonons. That scattering would lower the lattice's part, above all where the spins are disordered. In our test at 300 K, MnF₂, MnO and MnTe, and NiO and Fe₂O₃ with a U, came out at 0.7 to 1.4 times their measured conductivities, but Cr₂O₃ at 3.4 times.", "The conductivity would be 18% higher without four-phonon scattering, and unchanged in the relaxation-time approximation.", "Our own correction for the longest sound waves, which phono3py's mesh samples poorly, gives 15% of the conductivity.", "The grains' walls are taken to scatter every phonon. The conductivity in grains includes 0.78 W/(m K) of tunnelling, which was calculated again with the walls' scattering added to the modes' widths. The values by axis within one grain include tunnelling.", "Tunnelling isn't calculated again for the mean values without four-phonon scattering and with one isotope of each element, but is held at 0.78 W/(m K).", "By the fitted force constants, the lowest optical mode at Γ is 77 cm⁻¹, with 53% of its kinetic energy on O (25% on O6 and 16% on O4), 30% on Ni (16% on Ni1 and 13% on Ni2) and 17% on P (14% on P2); and the lowest mode of the waves that double the cell, at q = (0, 1/2, 0), is 65 cm⁻¹, with 43% of its kinetic energy on O (12% on O6), 35% on Ni (19% on Ni2 and 16% on Ni1) and 22% on P (13% on P2). A mode can be low because its atoms are heavy, so these shares needn't show which atom is held most loosely.", "A separate calculation of its harmonic spectrum, by frozen waves, found no imaginary mode at its own wavevectors.", "The remaining notes are on the crystal's structure and ground state.", "The magnetic order is undecided, since the lowest states are too close to rank with confidence."]}, "run_times": {"this_property": ["Drawing of randomly displaced supercells: 8 s on 4 vCPUs (AMD EPYC).", "r²SCAN+U single point, 74 runs (spin-polarised): from 24 s (132 atoms, 2 k-points) to 4.1 min (220 atoms, 4 k-points) on 16 vCPUs, summing to 99 min.", "PBEsol+U single point, 2 runs (44 atoms, spin-polarised): 30 s (24 k-points) and 89 s (90 k-points) on 16 vCPUs (AMD EPYC).", "PBEsol+U relaxation (44 atoms, 24 k-points, spin-polarised, 6 steps): 55 s on 16 vCPUs (AMD EPYC).", "PBEsol+U single point with band energies, 3 runs (44 atoms, 90 k-points, spin-polarised): from 82 s (bands at 30 k-points) to 3.7 min (bands at 108 k-points) on 16 vCPUs (AMD EPYC), summing to 7.8 min.", "PBEsol+U DFPT permittivity and Born charges with their ground state (44 atoms, 24 k-points, further k-points of its own for the field's response, spin-polarised): 3.1 min on 16 vCPUs (AMD EPYC).", "phono3py and FourPhonon, phonon Boltzmann transport with three-phonon scattering and randomly sampled four-phonon processes, after a fit of force constants to given forces (44 atoms, 125 three-phonon q-points): 20 min on 16 vCPUs (AMD EPYC).", "Together these used 35 vCPU-hours."]}}